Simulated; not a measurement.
{"formula": "CaMgZnAl", "space_group": "F-43m", "property": "optical response and colour of a metal", "method": {"name": "r²SCAN", "program": "dft", "known_error": "In our tests on 21 metals, its reflectance near 633 nm missed the measured one by 4 percentage points in the median, but by 19 to 28 in copper, TiN and AuAl₂, and in an earlier test by 38 in VN."}, "notes": ["The spectrum is that of independent particles, without local fields or spin–orbit coupling. The free electrons' damping isn't calculated, but taken as 0.1 eV. The transitions between bands are smeared by 0.1 eV, and their lifetimes, which would smooth peaks and dips, are left out.", "A reflectance is a flat surface's at normal incidence, and the colour is that of its mirror reflection in daylight. They and ε are means over polarisations. The film is free-standing and has that mean ε, and the sunlight is AM1.5G. The sphere is far smaller than the wavelength, and a value for a range is a mean over photon energy. The dip is the lowest clear local minimum from 390 to 750 nm, and its place is only rough.", "The lowest plasmon is taken as the first energy at which ε₁ rises through zero with an ε₂ under 2, or under 5 if that zero is sharp. The strongest peak of energy loss can lie far higher. Over 8 eV ε₁ often grazes zero, so the plasmon can be many eV wide, and another zero could have counted. Its energy hasn't been tested against measurement."], "values": {"unscreened_plasma_energy_of_free_electrons_eV": 6.0, "lowest_plasmon_eV": 12.33, "interband_onset_eV": null, "reflectance_percent": {"450 nm": 55, "550 nm": 73, "633 nm": 73, "650 nm": 73}, "permittivity_at_633_nm": {"ε1": -18, "ε2": 22}, "dip_in_reflectance": {"wavelength_nm": 460, "reflectance_percent": 55}, "interband_ε2": {"0.5 eV": 20, "0.75 eV": 23, "1 eV": 42, "1.25 eV": 35, "1.5 eV": 35, "2 eV": 20, "3 eV": 13, "5 eV": 3.2}, "plasmonic_quality_−ε1/ε2_at_633_nm": 0.82, "colour_CIELAB": {"L*": 88, "a*": -2, "b*": 12, "C*": 12}, "sunlight_absorbed_by_an_opaque_piece_percent": 31, "daylight_through_a_10_nm_film_percent": 25, "absorption_of_a_small_sphere_in_water_um2_per_um3": {"400 to 700 nm": 16, "700 to 1350 nm": 3.7}, "mean_interband_ε2_from_800_to_2500_nm": 31}, "structure": {"cell": {"a": 6.963}, "sites": [["Ca", "4a", 0, 0, 0], ["Mg", "4b", 0.5, 0.5, 0.5], ["Zn", "4c", 0.25, 0.25, 0.25], ["Al", "4d", 0.75, 0.75, 0.75]], "relaxed_in": "r²SCAN", "starting_structure": "a calculated one from the Alexandria database"}, "ground_state": {"method": "r²SCAN", "program": "dft", "energy_above_hull_meV_per_atom": 112, "magnetic_order": "none"}, "notes_on_the_results": {"notes": ["With the transitions between bands, the lowest plasmon lies at 12.33 eV, where the mean ε₁ rises through zero and ε₂, with the free electrons' part, is 0.18.", "Up to 8 eV, the mean ε₂ of the transitions between bands has local peaks of 42 at 1.1 eV and 15 at 2.9 eV. It is already over 1 at 0.3 eV, the lowest energy that is looked at, so no onset is given. A clear window, in which it stays under 1 just above the plasmon, is looked for only where the plasmon lies under 5 eV.", "Between 0.5 and 5 eV, a small sphere of it in water absorbs with its most prominent peak at 2.60 eV, where its cross-section for each volume is 25 μm² per μm³ and ε is −5.8 + 10i. By 5 eV that cross-section has risen further, to 123. The sphere's plasmon needs ε₁ near −3.5 and a small ε₂."]}, "run_times": {"this_property": ["r²SCAN single point with independent-particle optics (4 atoms, 9×9×9 k-mesh, 48 bands, k·p interpolation between the k-points): 29 s on 4 vCPUs (Intel Xeon)."]}}